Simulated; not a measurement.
{"formula": "Cs2LiNp2S6", "space_group": "C2/m", "property": "refractive index and optical absorption", "method": {"name": "r²SCAN+rVV10 by independent particles, moved to HSE06's gap, without excitons, local fields, phonons or spin–orbit coupling", "program": "dft", "known_error": "We have no test on magnets, and in our tests on 54 other crystals with direct gaps over 1.2 eV, it missed the refractive index measured below the gap by 3% on average."}, "notes": ["In a magnet one shift for all transitions is crude, and those within an ion's own shell, which colour many such crystals, are missing. With Np, spin–orbit coupling could lower the edge by anything from almost nothing to about 1.2 eV, and no value from this spectrum is corrected for that. If p, d or f levels of Np form a band edge, spin–orbit coupling mixes them, which can brighten a weak or forbidden transition, though not one that parity forbids, and can shrink the spread between polarisations. r²SCAN+rVV10 misplaces the f levels of Np, so the transitions from or to them are unreliable.", "Spin–orbit coupling, which is left out, splits a partly filled f shell, and may change the gap and this spectrum markedly.", "The onsets share the error of HSE06's gap. We have no test on such magnets, and in our tests on four magnetic dioxides of actinides HSE06 missed the measured gap by 0.3 eV on average.", "The remaining notes are on the crystal's structure and ground state.", "A partly filled 5f shell has several states in r²SCAN, and a calculation can end in one that is up to 0.1 eV per atom above the lowest, with another gap and another ranking of the magnetic orders.", "The ground state's moments on neptunium are the spins alone, without the orbital moments that spin–orbit coupling brings. The real moments on neptunium, and their order, may be quite different, or they may vanish.", "r²SCAN puts the filled 5f levels of neptunium too high and the empty ones too low, so the real gap may be much wider than r²SCAN's.", "r²SCAN+rVV10 can choose the wrong magnetic order, or give one to a crystal that really has none."], "caution": "Some of these results are doubtful; see the notes after them.", "values": {"refractive_index_at_long_wavelengths": 2.69, "electronic_permittivity": 7.41, "refractive_index_at_589_nm": 2.35, "refractive_index_at_589_nm_by_polarisation": {"along b": 2.16, "along c": 2.34, "perpendicular to the bc plane": 2.55}, "birefringence_at_long_wavelengths": 1.061, "birefringence_at_589_nm": 0.389, "abbe_number": null, "onset_of_direct_absorption_at_1_per_μm_eV": 0.89, "onset_above_band_gap_eV": 0.0, "onset_of_direct_absorption_at_10_per_μm_eV": 1.12, "direct_absorption_at_589_nm_per_μm": 6.5, "efficiency_of_an_ideal_solar_cell_0.5_μm_thick_by_direct_absorption_percent": 28.8}, "structure": {"cell": {"a": 6.948, "b": 11.816, "c": 8.337, "beta": 104.58}, "sites": [["Cs", "4g", 0, 0.1611, 0], ["Li", "2c", 0, 0, 0.5], ["Np", "4h", 0, 0.3326, 0.5], ["S", "4i", 0.298, 0, 0.3254], ["S", "8j", 0.2268, 0.1744, 0.6754]], "relaxed_in": "r²SCAN+rVV10", "starting_structure": "a calculated one from the Alexandria database"}, "ground_state": {"method": "r²SCAN+rVV10", "program": "dft", "energy_above_hull_meV_per_atom": 71, "magnetic_order": "ferromagnetic", "kind_of_order_is_decided_in_this_method": false}, "notes_on_the_results": {"notes": ["Every transition is moved up by 0.37 eV, which makes the least direct gap 0.89 eV, as in HSE06. That is also its band gap. The calculated cell, of 22 atoms, is nearly 2 copies of a smaller one, whose bands it folds together, so the least direct gap here may be an indirect gap of that smaller cell.", "The transition across r²SCAN+rVV10's least direct gap is weak: its Kane energy 2|p|²/m is 0.30 eV, as a mean over polarisations. The first transition at that point whose mean Kane energy is 1 eV or more lies 2.41 eV higher.", "Some polarisation reaches 1 per μm at 0.89 eV, and at 1.96 eV all of them do, a spread of 1.08 eV. The first polarisation lies along b and the last perpendicular to the ab plane, 90° apart.", "Up to 8 eV, the mean ε₂, smoothed by 0.1 eV, has peaks of 5.7 at 1.1 eV, 2.6 at 2.4 eV, 4.0 at 4.1 eV and 3.9 at 5.4 eV.", "Light of 589 nm lies above the direct gap, so the index there is the real part of a complex one, which we haven't tested and which can change fast with the wavelength. The mean index rises by 0.1279 from 656 to 486 nm, for an Abbe number of 10.6, which doesn't count, since the crystal absorbs at or near those wavelengths.", "The mean indices, the absorption, its onsets and the efficiency are from n and k averaged over the three principal polarisations, whose permittivities are the eigenvalues of the complex tensor. The electronic permittivity is the mean of those eigenvalues in the static limit, and so needn't be the mean index squared. At 589 nm the three polarisations have indices of 2.16, 2.35 and 2.55, and coefficients 4πk/λ of 8.6, 2.0 and 8.9 per μm. The onsets that are given for single polarisations are for linear ones, which needn't be these. Where the polarisations differ much, a real film or powder can be far from their mean, depending on its grains' size and orientation.", "Sunlight (AM1.5G) offers 52.1 mA/cm² above the band gap of 0.89 eV, of which a film 500 nm thick on a mirror, with no reflection at its front, absorbs 52.0. With only the radiative loss of a perfect absorber with that gap, a film's efficiency would be 28.8%.", "The remaining notes are on the crystal's structure and ground state.", "The magnetic order is undecided, since an order that lay near or below parallel spins in rougher runs has no final run on this structure."]}, "run_times": {"this_property": ["HSE06 single point with band energies, 2 runs (22 atoms, 12 k-points, bands at 7 k-points, spin-polarised): 18 to 60 min each on 32 vCPUs (Intel Xeon).", "PBEsol+U single point, 2 runs (22 atoms, 6 k-points, spin-polarised): 54 s to 8.8 min each on 4 vCPUs (Intel Xeon).", "PBEsol+U search for the lowest filling of the orbitals (22 atoms, 6 k-points, spin-polarised, light settings): 8.8 min on 4 vCPUs (Intel Xeon).", "r²SCAN+rVV10 single point with independent-particle optics, with its SCF unconverged, 4 runs (22 atoms, 72 k-points, spin-polarised): from 7.7 min (164 empty bands) to 22 min (1 k-point for the optics, 83 empty bands) on 16 vCPUs, summing to 49 min.", "r²SCAN+rVV10 single point with independent-particle optics, 2 runs (22 atoms, 72 k-points, spin-polarised): 13 min (1 k-point for the optics, 83 empty bands) and 61 min (164 empty bands, k·p interpolation between the k-points) on 32 vCPUs (Intel Xeon).", "Together these used 96 vCPU-hours."]}}